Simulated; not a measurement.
{"formula": "C13H17Cl2NO", "space_group": "P2_1", "property": "electric field gradients and quadrupole couplings", "method": {"name": "r²SCAN+rVV10", "program": "dft", "known_error": "In our tests on 74 crystals, 83 quadrupole couplings of various elements lay typically 10% from the measured ones, and within 25% four times in five, though small ones can be far off."}, "notes": ["The gradients are for atoms at rest. Vzz is the tensor's principal value of largest size. A coupling is the size of eQVzz/h, for the isotope's tabulated quadrupole moment Q (Stone, IAEA, INDC(NDS)-0833, 2021). A site's number counts its element's sites in the structure's order.", "Our tests had no ²H, and no ¹⁴N in a molecule. Where water or a CH₃, NH₃ or NH₄ group turns, a measured coupling is an average, and can be far smaller.", "The remaining notes are on the crystal's structure and ground state.", "In a crystal of molecules, the gap in r²SCAN+rVV10 was typically 35 to 45% narrower than by G₀W₀ in our tests."], "caution": "Some of these results are doubtful; see the notes after them.", "values": {"sites": {"C1": {"Vzz_1e21_V_per_m2": -0.8, "asymmetry": 0.95}, "C2": {"Vzz_1e21_V_per_m2": -0.8, "asymmetry": 0.52}, "C3": {"Vzz_1e21_V_per_m2": 5.26, "asymmetry": 0.21}, "C4": {"Vzz_1e21_V_per_m2": 1.29, "asymmetry": 0.59}, "C5": {"Vzz_1e21_V_per_m2": 1.68, "asymmetry": 0.38}, "C6": {"Vzz_1e21_V_per_m2": -3.47, "asymmetry": 0.73}, "C7": {"Vzz_1e21_V_per_m2": 3.22, "asymmetry": 0.37}, "C8": {"Vzz_1e21_V_per_m2": -1.45, "asymmetry": 0.91}, "C9": {"Vzz_1e21_V_per_m2": 2.45, "asymmetry": 0.37}, "C10": {"Vzz_1e21_V_per_m2": 3.3, "asymmetry": 0.26}, "C11": {"Vzz_1e21_V_per_m2": 3.5, "asymmetry": 0.13}, "C12": {"Vzz_1e21_V_per_m2": 2.94, "asymmetry": 0.1}, "C13": {"Vzz_1e21_V_per_m2": 3.91, "asymmetry": 0.09}, "H1": {"Vzz_1e21_V_per_m2": 2.69, "asymmetry": 0.02, "isotope": "2H", "quadrupole_coupling_size_MHz": 0.186, "highest_NQR_line_MHz": 0.14}, "H2": {"Vzz_1e21_V_per_m2": 2.72, "asymmetry": 0.03, "isotope": "2H", "quadrupole_coupling_size_MHz": 0.188, "highest_NQR_line_MHz": 0.142}, "H3": {"Vzz_1e21_V_per_m2": 2.7, "asymmetry": 0.02, "isotope": "2H", "quadrupole_coupling_size_MHz": 0.187, "highest_NQR_line_MHz": 0.141}, "H4": {"Vzz_1e21_V_per_m2": 2.67, "asymmetry": 0.01, "isotope": "2H", "quadrupole_coupling_size_MHz": 0.185, "highest_NQR_line_MHz": 0.139}, "H5": {"Vzz_1e21_V_per_m2": 2.71, "asymmetry": 0.02, "isotope": "2H", "quadrupole_coupling_size_MHz": 0.187, "highest_NQR_line_MHz": 0.141}, "H6": {"Vzz_1e21_V_per_m2": 2.74, "asymmetry": 0.02, "isotope": "2H", "quadrupole_coupling_size_MHz": 0.189, "highest_NQR_line_MHz": 0.143}, "H7": {"Vzz_1e21_V_per_m2": 2.58, "asymmetry": 0.05, "isotope": "2H", "quadrupole_coupling_size_MHz": 0.178, "highest_NQR_line_MHz": 0.136}, "H8": {"Vzz_1e21_V_per_m2": 2.92, "asymmetry": 0.07, "isotope": "2H", "quadrupole_coupling_size_MHz": 0.202, "highest_NQR_line_MHz": 0.155}, "H9": {"Vzz_1e21_V_per_m2": 2.61, "asymmetry": 0.03, "isotope": "2H", "quadrupole_coupling_size_MHz": 0.18, "highest_NQR_line_MHz": 0.136}, "H10": {"Vzz_1e21_V_per_m2": 2.76, "asymmetry": 0.08, "isotope": "2H", "quadrupole_coupling_size_MHz": 0.19, "highest_NQR_line_MHz": 0.146}, "H11": {"Vzz_1e21_V_per_m2": 2.68, "asymmetry": 0.06, "isotope": "2H", "quadrupole_coupling_size_MHz": 0.185, "highest_NQR_line_MHz": 0.142}, "H12": {"Vzz_1e21_V_per_m2": 2.89, "asymmetry": 0.06, "isotope": "2H", "quadrupole_coupling_size_MHz": 0.199, "highest_NQR_line_MHz": 0.152}, "H13": {"Vzz_1e21_V_per_m2": 2.8, "asymmetry": 0.09, "isotope": "2H", "quadrupole_coupling_size_MHz": 0.193, "highest_NQR_line_MHz": 0.149}, "H14": {"Vzz_1e21_V_per_m2": 2.32, "asymmetry": 0.06, "isotope": "2H", "quadrupole_coupling_size_MHz": 0.16, "highest_NQR_line_MHz": 0.123}, "H15": {"Vzz_1e21_V_per_m2": 2.57, "asymmetry": 0.04, "isotope": "2H", "quadrupole_coupling_size_MHz": 0.177, "highest_NQR_line_MHz": 0.135}, "H16": {"Vzz_1e21_V_per_m2": 2.82, "asymmetry": 0.09, "isotope": "2H", "quadrupole_coupling_size_MHz": 0.195, "highest_NQR_line_MHz": 0.15}, "H17": {"Vzz_1e21_V_per_m2": 2.64, "asymmetry": 0.08, "isotope": "2H", "quadrupole_coupling_size_MHz": 0.183, "highest_NQR_line_MHz": 0.141}, "O": {"Vzz_1e21_V_per_m2": -17.4, "asymmetry": 0.29, "isotope": "17O", "quadrupole_coupling_size_MHz": 10.8, "highest_NQR_line_MHz": 3.18}, "N": {"Vzz_1e21_V_per_m2": 2.69, "asymmetry": 0.88, "isotope": "14N", "quadrupole_coupling_size_MHz": 1.33, "highest_NQR_line_MHz": 1.29}, "Cl1": {"Vzz_1e21_V_per_m2": 34.6, "asymmetry": 0.08, "Vzz_axis": "towards a neighbouring C", "isotope": "35Cl", "quadrupole_coupling_size_MHz": 68.3, "highest_NQR_line_MHz": 34.2}, "Cl2": {"Vzz_1e21_V_per_m2": -2.2, "asymmetry": 0.94, "Vzz_axis": "at 82° to the line to its nearest atom, an H", "isotope": "35Cl", "quadrupole_coupling_size_MHz": 4.34, "highest_NQR_line_MHz": 2.47}}}, "structure": {"cell": {"a": 8.24, "b": 6.99, "c": 11.342, "beta": 102.97}, "sites": [["C", "2a", 0.0209, 0, 0.3001], ["C", "2a", 0.0898, 0.1641, 0.7415], ["C", "2a", 0.0787, 0.5981, 0.3254], ["C", "2a", 0.1192, 0.3629, 0.6907], ["C", "2a", 0.1897, 0.9179, 0.3623], ["C", "2a", 0.2208, 0.5856, 0.0955], ["C", "2a", 0.224, 0.7237, 0.3061], ["C", "2a", 0.2444, 0.7397, 0.1765], ["C", "2a", 0.2567, 0.5988, 0.9819], ["C", "2a", 0.303, 0.9098, 0.136], ["C", "2a", 0.314, 0.7696, 0.944], ["C", "2a", 0.3357, 0.9259, 0.0216], ["C", "2a", 0.4616, 0.2276, 0.6287], ["H", "2a", 0.0029, 0.1371, 0.3418], ["H", "2a", 0.0187, 0.0289, 0.2048], ["H", "2a", 0.0927, 0.1758, 0.8382], ["H", "2a", 0.1247, 0.3485, 0.5958], ["H", "2a", 0.1818, 0.0588, 0.7279], ["H", "2a", 0.2396, 0.4204, 0.7381], ["H", "2a", 0.1916, 0.8908, 0.4578], ["H", "2a", 0.2402, 0.4737, 0.9243], ["H", "2a", 0.2902, 0.019, 0.36], ["H", "2a", 0.3281, 0.032, 0.196], ["H", "2a", 0.3424, 0.7781, 0.8551], ["H", "2a", 0.381, 0.0609, 0.9946], ["H", "2a", 0.3634, 0.1726, 0.5561], ["H", "2a", 0.3745, 0.6542, 0.4751], ["H", "2a", 0.3893, 0.4933, 0.3675], ["H", "2a", 0.4378, 0.1861, 0.7155], ["H", "2a", 0.4687, 0.3826, 0.6225], ["O", "2a", 0.1018, 0.4767, 0.4038], ["N", "2a", 0.3802, 0.6389, 0.3842], ["Cl", "2a", 0.1441, 0.3676, 0.1324], ["Cl", "2a", 0.447, 0.7516, 0.6538]], "relaxed_in": "r²SCAN+rVV10", "starting_structure": "a measured one from the Crystallography Open Database"}, "ground_state": {"method": "r²SCAN+rVV10", "program": "dft", "energy_above_hull_meV_per_atom": 164, "magnetic_order": "none"}, "notes_on_the_results": {"notes": ["By Löwdin's projections, Cl1's p orbital along the axis of Vzz holds 1.28 electrons, and the two across it 1.92 each on average; Cl2's p orbital along the axis of Vzz holds 1.93 electrons, and the two across it 1.89 each on average. These counts move charge from anions to cations, so they compare only between sites with like neighbours, and to about 0.03 electron. In our tests such counts followed large changes of a gradient, but not always those of about 10%.", "Where the asymmetry is near 1, Vzz's sign and axis say little."]}, "run_times": {"this_property": ["r²SCAN+rVV10 single point with electric field gradients (68 atoms, 60 k-points): 28 s on 16 vCPUs (AMD EPYC).", "r²SCAN+rVV10 single point (68 atoms, 60 k-points): 42 s on 16 vCPUs (AMD EPYC).", "Together these used 19 vCPU-minutes."]}}